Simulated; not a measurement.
{"formula": "SrLuAuSe3", "space_group": "P2_1/m", "property": "Bader charges", "method": {"name": "r²SCAN+rVV10, with Bader's analysis of the density", "program": "our DFT code", "known_error": "In our tests on over 100 crystals, our DFT code's and VASP's mean charges of an element differed by 0.01 e in the median, and by about 0.3 e at most, in perchlorates, where our DFT code's match a calculation with all the electrons."}, "notes": ["Sites are numbered by element in the order of the structure's list, and are given only where an element's atoms differ by 0.05 e or more.", "A Bader charge is not an oxidation state: in a salt it's usually smaller, and in an alloy it also counts how the atoms share the space.", "Our own script averages the atoms' charges, and gives any maximum of the density on a bond between two like atoms of a non-metal or metalloid to those atoms.", "The values leave out spin–orbit coupling.", "The remaining notes are on the crystal's structure and ground state.", "The ground state's two gaps alone don't show whether spin–orbit coupling has inverted the bands."], "caution": "The crystal's structure or ground state is in some doubt; see the notes after the results.", "values": {"mean_charges_e": {"Sr": 1.52, "Lu": 1.91, "Au": -0.19, "Se": -1.08}, "charges_of_unlike_sites_e": {"Se1": -1.12, "Se2": -1.35, "Se3": -0.77}, "mean_basin_volumes_Å3": {"Sr": 18.9, "Lu": 14.1, "Au": 22.1, "Se": 31.2}}, "structure": {"cell": {"a": 8.077, "b": 4.068, "c": 9.384, "beta": 105.32}, "sites": [["Sr", "2e", 0.2152, 0.25, 0.2601], ["Lu", "2e", 0.6818, 0.25, 0.1664], ["Au", "2e", 0.1089, 0.25, 0.5848], ["Se", "2e", 0.0852, 0.25, 0.8598], ["Se", "2e", 0.5654, 0.25, 0.8567], ["Se", "2e", 0.7064, 0.25, 0.4707]], "relaxed_in": "r²SCAN+rVV10", "starting_structure": "a calculated one from the Open Quantum Materials Database"}, "ground_state": {"method": "r²SCAN+rVV10", "program": "our DFT code", "energy_above_hull_meV_per_atom": 52, "magnetic_order": "none"}, "notes_on_the_results": {"notes": ["The remaining notes are on the crystal's structure and ground state.", "In r²SCAN+rVV10, a gap as narrow as this crystal's is often half the real one, or less."]}, "run_times": {"this_property": ["Our DFT code, r²SCAN+rVV10 single point with Bader charges (12 atoms, 140 k-points): 19 s on 16 vCPUs (Intel Xeon)."]}}